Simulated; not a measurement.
{"formula": "Rb3UNp2Se6", "space_group": "C2/m", "property": "orbital make-up of the electronic states", "method": {"name": "r²SCAN+rVV10, with Löwdin's projections of the states", "program": "our DFT code", "known_error": "In our tests on 61 crystals, our DFT code and VASP agreed within 0.05 eV on a centre and 1 point on a share nine times in ten, but another choice of orbitals often changes a share by 10 to 60% of itself, and typically moves a centre by 0.1 eV, or by 0.3 for an early metal's d and 0.7 for a metal's p."}, "notes": ["Our DFT code projects the states on free atoms' orbitals, made orthogonal by Löwdin's method, and our own script averages over energy, so counts and shares are approximate.", "A shell's centre is the mean energy of the middle 80% of its filled states, over all its element's atoms, and its marks are the means around their 10% and 90% points. Its count includes its share of the bonds, so a formally empty shell has one too.", "Energies are from the valence-band top, and states are counted down to −12 eV, or −17 for Rb 4p, U 6d, Np 6d and Se 4p. A shell may have gaps between its marks, so its centre is a mean and needn't be a level. Weight in a distant band can pull a mark far out, and the centre too.", "In reality the 5f states of U and Np are much changed by spin–orbit coupling and by correlation, which are left out, so their figures are only a rough guide.", "The shares of the highest filled and the lowest empty state are means over any states that are degenerate with them. Those within 0.3 eV can differ, since a flatter band nearby can outweigh that state.", "The rest of the states lies in shells that aren't named, such as most elements' outer s, or in no orbital, as between the atoms. Most metals' empty p shells aren't projected on, so their neighbours' counts and shares take in part of that weight.", "The d shells of U and Np are wide enough to take in part of the neighbours' states, so their weight in the filled states can be too high.", "These states are calculated without spin–orbit coupling, which would split Rb 4p and Se 4p, and could mix or swap the make-up of the band edges.", "The remaining notes are on the crystal's structure and ground state.", "A partly filled 5f shell has several states in r²SCAN, and a calculation can end in one that is up to 0.1 eV per atom above the lowest, with another gap and another ranking of the magnetic orders.", "The ground state's moments on uranium and neptunium are the spins alone, without the orbital moments that spin–orbit coupling brings. The real moments on uranium and neptunium, and their order, may be quite different, or they may vanish.", "r²SCAN puts the filled 5f levels of uranium and neptunium too high and the empty ones too low, so the real gap may be much wider than r²SCAN's.", "With spin–orbit coupling a gap in r²SCAN+rVV10 is usually too narrow, so it needn't be nearer the real one than the gap without.", "r²SCAN+rVV10 can choose the wrong magnetic order, or give one to a crystal that really has none."], "structure": {"cell": {"a": 7.486, "b": 12.953, "c": 8.299, "beta": 107.41}, "sites": [["Rb", "2a", 0, 0, 0], ["Rb", "4g", 0, 0.333, 0], ["U", "2d", 0, 0.5, 0.5], ["Np", "4h", 0, 0.1669, 0.5], ["Se", "4i", 0.2354, 0, 0.7023], ["Se", "8j", 0.2339, 0.3333, 0.7022]], "relaxed_in": "r²SCAN+rVV10", "starting_structure": "a calculated one from the Alexandria database"}, "values": {"filled_shells": {"Rb 4p": {"electrons_per_atom": 6.0, "centre_eV": -12.26, "lower_mark_eV": -12.7, "upper_mark_eV": -12.1}, "U 6d": {"electrons_per_atom": 2.0, "centre_eV": null, "lower_mark_eV": null, "upper_mark_eV": -2.7}, "U 5f": {"electrons_per_atom": 3.1, "centre_eV": -0.46, "lower_mark_eV": -2.4, "upper_mark_eV": -0.1}, "Np 6d": {"electrons_per_atom": 1.9, "centre_eV": null, "lower_mark_eV": null, "upper_mark_eV": -2.4}, "Np 5f": {"electrons_per_atom": 4.2, "centre_eV": -1.08, "lower_mark_eV": -2.2, "upper_mark_eV": -0.8}, "Se 4p": {"electrons_per_atom": 4.7, "centre_eV": -3.31, "lower_mark_eV": -4.4, "upper_mark_eV": -2.6}}, "shares_within_0.3_eV_of_the_valence_band_top_percent": {"U 5f": 77, "Np 5f": 8, "Se 4p": 7, "Np 6d": 6, "the rest": 2}, "shares_within_0.3_eV_of_the_conduction_band_bottom_percent": {"Np 6d": 41, "U 6d": 22, "Np 5f": 9, "Se 4p": 8, "U 5f": 4, "the rest": 15}, "shares_of_the_highest_filled_state_percent": {"U 5f": 57, "Np 5f": 24, "Se 4p": 16, "Np 6d": 1, "the rest": 1}, "shares_of_the_lowest_empty_state_percent": {"Np 6d": 49, "U 6d": 26, "Se 4p": 8, "the rest": 18}, "other_spins_edge_below_the_valence_band_top_eV": 2.23, "other_spins_edge_above_the_conduction_band_bottom_eV": 0.49, "top_and_bottom_have_opposite_spins": false}, "ground_state": {"method": "r²SCAN+rVV10", "program": "our DFT code", "energy_above_hull_meV_per_atom": 0, "magnetic_order": "ferromagnetic"}, "notes_on_the_results": {"notes": ["Part of U 6d lies far down, among the s bands, which pull its lower mark down to −13.4 eV, and can pull its centre too, which comes out at −4.71 eV, so neither is given as a value.", "Part of Np 6d lies far down, among the s bands, which pull its lower mark down to −13.3 eV, and can pull its centre too, which comes out at −4.61 eV, so neither is given as a value.", "The highest energy at which Rb 4p holds most of the states is −11.85 eV, and the next band begins 6.80 eV above that."]}, "run_times": {"this_property": ["Our DFT code, r²SCAN+rVV10 single point with density of states (12 atoms, 100 k-points, 567-point k-mesh for the density of states, spin-polarised): 5.2 min on 16 vCPUs (Intel Xeon)."]}}